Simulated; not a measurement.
{"formula": "InSb3(PO4)6", "space_group": "Pc", "property": "effective masses", "method": {"name": "r²SCAN without spin–orbit coupling or phonons, as the bare bands' conductivity masses, averaged over each edge's carriers at 300 K", "program": "The DFT code and BoltzTraP2 26.3.1", "known_error": "We have no test on bands as narrow as its holes', whose masses depend strongly on the functional, and whose real carriers often hop as small polarons, while in our tests the electrons' masses of 12 semiconductors were 8% off HSE06's."}, "notes": ["A carrier's mass is the harmonic mean over directions.", "The distance to the next band is the least at one k-point, among the states within 0.1 eV of the edge.", "A density-of-states mass gives the effective density of states at 300 K, and can lie under the conductivity mass where a band isn't parabolic.", "Values are capped at 50 mₑ. A heavier mass is only rough, and the interpolation's noise can make it far too light.", "Coordinates of k are in the reciprocal axes of the conventional cell.", "The remaining notes are on the crystal's structure and ground state.", "The gap in r²SCAN is typically 20 to 30% too narrow, by our tests."], "values": {"electron_mass_mₑ": 0.75, "electron_masses_by_direction_mₑ": {"along b": 0.67, "at 16° from a": 0.73, "at 16° from the normal to the ab plane": 0.88}, "electron_density_of_states_mass_mₑ": 0.73, "effective_density_of_conduction_states_at_300_K_per_cm3": 1.6e+19, "conduction_bottom_at": "Γ", "distance_to_the_next_conduction_band_eV": 0.36, "hole_mass_mₑ": 12, "hole_masses_by_direction_mₑ": {"at 18° from the normal to the bc plane": 6.1, "along b": 16, "at 18° from c": "over 50"}, "hole_density_of_states_mass_mₑ": 11, "effective_density_of_valence_states_at_300_K_per_cm3": 8.9e+20, "valence_top_at": "near k = (0.21, 0, −0.53)", "distance_to_the_next_valence_band_eV": 0.0}, "structure": {"cell": {"a": 8.405, "b": 8.674, "c": 14.408, "beta": 124.67}, "sites": [["In", "2a", 0.0014, 0.2202, 0.002], ["Sb", "2a", 0.2385, 0.2186, 0.7387], ["Sb", "2a", 0.5085, 0.2818, 0.508], ["Sb", "2a", 0.7396, 0.2828, 0.2377], ["P", "2a", 0.1118, 0.1379, 0.4687], ["P", "2a", 0.3479, 0.3694, 0.9783], ["P", "2a", 0.4131, 0.1315, 0.2694], ["P", "2a", 0.6177, 0.3751, 0.7652], ["P", "2a", 0.8308, 0.0051, 0.6206], ["P", "2a", 0.9124, 0.4976, 0.6313], ["O", "2a", 0.0657, 0.0287, 0.9407], ["O", "2a", 0.1119, 0.4203, 0.6843], ["O", "2a", 0.2003, 0.1729, 0.5938], ["O", "2a", 0.2102, 0.3775, 0.0125], ["O", "2a", 0.2166, 0.1871, 0.1781], ["O", "2a", 0.2598, 0.1823, 0.4416], ["O", "2a", 0.2763, 0.2496, 0.8834], ["O", "2a", 0.3728, 0.4755, 0.434], ["O", "2a", 0.405, 0.0359, 0.8041], ["O", "2a", 0.4777, 0.3324, 0.7977], ["O", "2a", 0.5083, 0.2313, 0.377], ["O", "2a", 0.5086, 0.3511, 0.6367], ["O", "2a", 0.5538, 0.3164, 0.0754], ["O", "2a", 0.56, 0.1333, 0.236], ["O", "2a", 0.6383, 0.0869, 0.5834], ["O", "2a", 0.643, 0.4477, 0.2853], ["O", "2a", 0.7635, 0.3666, 0.5727], ["O", "2a", 0.8018, 0.2855, 0.8302], ["O", "2a", 0.8277, 0.054, 0.0224], ["O", "2a", 0.8609, 0.121, 0.2054], ["O", "2a", 0.8747, 0.3844, 0.0461], ["O", "2a", 0.909, 0.4365, 0.2308], ["O", "2a", 0.9352, 0.2474, 0.3994], ["O", "2a", 0.9997, 0.1179, 0.6959]], "relaxed_in": "r²SCAN", "starting_structure": "a calculated one from the Materials Project"}, "ground_state": {"method": "r²SCAN", "program": "dft", "energy_above_hull_meV_per_atom": 0, "magnetic_order": "none"}, "notes_on_the_results": {"notes": ["The valence band comes within 0.02 eV of its top at Γ too.", "Holes, whose edge lies at a point near k = (0.21, 0, −0.53): 6.11 mₑ at 18° from the normal to the bc plane, 16.4 along b and 58 at 18° from c, with a harmonic mean of 12.4. Their band comes within 0.02 eV of that edge at Γ, where the gap counts as direct. Their density-of-states mass, with all bands and valleys, is 10.8 mₑ. At the edge's own wavevector, the next band lies 0.10 eV lower. Among the states within 0.1 eV of the edge, that vertical distance falls to zero."]}, "run_times": {"this_property": ["r²SCAN single point with band energies, 7 runs (68 atoms, 12 k-points): from 15 s (bands at 1 k-point) to 9.3 min (bands at 320 k-points) on 16 vCPUs (AMD EPYC), summing to 28 min.", "BoltzTraP2, band interpolation and Boltzmann transport (68 atoms, 15 bands, 434 irreducible k-points): 15 s on 4 vCPUs (AMD EPYC).", "Together these used 7.4 vCPU-hours."]}}